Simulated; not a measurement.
{"material": "amorphous SiO₂/largely crystalline HfO₂ with an oxide layer of 75% Ti and 25% Yb", "family": "dipole layers between amorphous silica and largely crystalline hafnia", "design": {"dopant": "Ti", "codopant": "Yb", "share": 25}, "added_cations_1e14_per_cm2": {"Ti": 5.44, "Yb": 1.81}, "method": "Learned potentials made this structure. NEP89 quenched the two films, and PET-MAD relaxed them, and then, with every mass set to 25 u, melted the middle of the stack at 5000 K, held it at 3200 K for 4.5 ps, cooled it to 1400 K in 9 ps and then to 100 K, and relaxed it. r²SCAN in VASP at 420 eV (PAW, Γ point, dipole correction) then relaxed it for up to 12 steps, towards 0.12 eV/Å. Atoms tagged 0 stayed where the potentials put them, and those tagged 2 moved as one body. A threshold shift is the vacuum step of a blank, which is the same stack with a layer of HfO₂, less this stack's. The learned potential is poor for open 4f shells, so it melted Lu in place of Yb, and only the DFT relaxation tells the two apart. There Yb is trivalent, with its 4f electrons held in the core, so their levels are left out of the gap. Our DFT code has no PAW file of Eu, Gd or Yb with 4f in the core, so VASP calculated these cells. The undoped ones are our DFT code's.", "check_against_measurements": "This method missed its check: for six elements, differences between mean shifts were 0.32 V off, where 0.25 was allowed and predicting no change gives 0.44. That supports a large change's direction, and not its size. The other quantities are unchecked. Measured with Ti alone, in other stacks: about +0.25 V for 1 nm of its oxide (Maeng et al., Applied Physics Letters 96, 082905, 2010). No measured shift was compared for Yb.", "limits": "There is no silicon channel, gate metal or fixed charge, and the layer was put at the interface by hand. The potentials have no explicit long-range electrostatics. PET-MAD's energies favour large dipoles more than r²SCAN's do, so it probably exaggerates differences between layers. The slab's free faces can set its gap. The melt's height is fixed by an assumed volume for each oxide, which the added thickness mostly repeats.", "note": "This is one small glass. Its step scatters from glass to glass by 0.6 to 1.2 V, depending on the layer, so only the mean of many is a prediction. A state's shares are of its weight inside VASP's PAW spheres, and another division would give other shares.", "zero_of_the_shifts": "The blank only adds HfO₂ to HfO₂, which should shift nothing, yet its vacuum step lies 0.26 ± 0.05 V from that of the stack with no layer, for an unknown cause. So the zero of these shifts is unsure by about that much, and those from the blank were mostly more negative than the measured ones. This layer's mean shift is negative from the blank and positive from the stack with no layer, so the calculation doesn't show which way it moves a threshold.", "threshold_shift_of_all_cells_V": {"mean": -0.087, "standard_error": 0.07, "cells": 126, "mean_from_the_stack_with_no_layer": 0.182}, "r2SCAN": {"vacuum_step_hafnia_less_silica_eV": -1.674, "slab_gap_eV": 3.331, "highest_filled_state_shares": {"O": 0.95, "Si": 0.01, "Hf": 0.0, "Ti": 0.0, "Yb": 0.04}, "lowest_empty_state_shares": {"O": 0.08, "Si": 0.0, "Hf": 0.06, "Ti": 0.85, "Yb": 0.0}, "threshold_shift_V": 0.444, "largest_force_left_eV_per_angstrom": 0.184, "dopants": {"Ti": {"effective_coordination_number": 4.52, "oxygen_bond_angstrom": 1.873, "share_of_its_oxygens_on_Si": 0.21, "share_of_its_oxygens_on_Hf": 0.58}, "Yb": {"effective_coordination_number": 5.33, "oxygen_bond_angstrom": 2.201, "share_of_its_oxygens_on_Si": 0.2, "share_of_its_oxygens_on_Hf": 0.5}}, "Si_O_Si_bridges": 44, "oxygens_on_one_Si": 8, "O_O_bonds": 0}, "structure_from_the_learned_potentials": {"cell_angstrom": [10.5, 10.5, 29.0], "elements": "O Si O O Si Si O O O O O Si O Si O Si O O Si O O O O Si Si O Si O Si O Si O O O Si Si O O Si O O O Si O Si O Si Si Si O O O Si Si O O O Si O O O O O O O Si O O O O O O O O O Hf Hf O O O O O O O O Hf O O O O O O O Hf O O O O O O Hf Hf O O O O Hf O Hf Hf O O O Hf Hf O O O O Hf O O O Hf O Hf O O O Hf Hf Hf O Hf O Hf O Hf Hf Hf Hf O O Hf O O Ti Ti O O O O Ti O O O Yb O Ti Ti Yb O O O Ti O O", "tags": "10000011001001100010110110111100101010111001000100110000111000100000101021221112222212211222121221111221111112211112122111212222222222111122111111111111111111111111111", "positions_angstrom": [[8.273, 9.842, 9.638], [5.124, 1.172, 6.238], [5.323, 3.706, 8.576], [8.865, 1.651, 5.941], [7.66, 2.62, 6.46], [10.136, 1.412, 6.911], [1.123, 2.228, 13.651], [3.942, 10.488, 10.534], [8.237, 4.099, 6.208], [4.528, 6.225, 8.582], [0.067, 8.58, 12.281], [8.641, 9.618, 8.068], [7.549, 8.554, 5.216], [7.385, 9.821, 12.809], [5.165, 7.149, 17.937], [0.167, 6.698, 8.602], [8.772, 8.165, 7.366], [3.753, 8.69, 9.043], [2.842, 9.95, 9.432], [9.89, 0.076, 7.79], [9.68, 4.362, 10.166], [7.971, 8.325, 12.638], [0.75, 8.021, 7.806], [9.405, 7.672, 12.991], [0.821, 8.188, 10.91], [2.434, 0.303, 8.102], [4.91, 9.246, 11.106], [9.578, 7.629, 14.602], [3.649, 4.211, 11.518], [3.295, 4.327, 9.943], [5.025, 7.752, 8.627], [9.002, 6.321, 5.398], [6.478, 1.459, 10.125], [10.246, 2.674, 7.94], [0.987, 2.993, 12.26], [6.013, 2.256, 8.773], [7.556, 4.532, 11.765], [3.163, 4.462, 7.179], [10.139, 2.863, 9.625], [0.872, 2.5, 10.682], [5.953, 9.925, 12.108], [3.552, 1.296, 5.858], [1.809, 5.321, 6.877], [5.544, 10.231, 18.242], [9.44, 5.14, 6.426], [1.423, 5.681, 8.43], [2.34, 0.419, 6.492], [9.139, 4.77, 11.675], [8.935, 7.883, 5.758], [7.305, 10.165, 7.344], [1.478, 9.491, 10.202], [4.836, 3.219, 11.923], [4.047, 4.688, 8.571], [1.264, 8.144, 6.257], [5.156, 1.198, 7.876], [0.493, 4.634, 6.156], [5.795, 8.265, 10.022], [7.94, 0.749, 10.438], [9.041, 1.819, 10.063], [9.471, 5.82, 7.904], [0.996, 1.225, 6.086], [10.416, 8.448, 5.353], [6.278, 5.449, 14.439], [2.024, 6.709, 6.01], [6.22, 2.295, 5.748], [6.49, 9.203, 6.295], [7.465, 2.416, 8.064], [5.609, 8.139, 7.151], [9.466, 6.221, 12.285], [2.268, 9.375, 5.97], [2.214, 4.068, 12.241], [5.518, 10.246, 5.561], [4.387, 4.989, 23.734], [8.059, 10.154, 17.762], [6.872, 10.238, 21.966], [8.346, 3.238, 23.353], [9.312, 6.736, 19.669], [0.221, 1.479, 20.141], [0.23, 3.071, 18.069], [1.622, 3.235, 21.967], [4.389, 8.487, 23.73], [6.869, 3.239, 21.97], [9.594, 3.246, 21.766], [4.39, 1.488, 23.731], [2.703, 10.288, 18.132], [5.757, 4.989, 22.26], [4.347, 10.24, 21.773], [7.874, 3.322, 18.151], [5.419, 3.246, 18.651], [1.622, 6.735, 21.969], [1.947, 1.483, 23.781], [9.642, 1.49, 23.719], [8.218, 1.415, 19.776], [0.508, 4.985, 22.252], [2.457, 6.598, 18.114], [7.201, 8.489, 23.781], [1.946, 4.982, 23.782], [3.156, 4.794, 19.789], [5.402, 1.382, 20.192], [2.934, 1.455, 20.06], [6.601, 1.546, 18.542], [0.511, 8.484, 22.25], [4.343, 6.74, 21.775], [7.094, 7.768, 16.225], [7.805, 6.51, 18.258], [1.407, 5.0, 16.24], [4.098, 10.162, 19.683], [10.068, 3.823, 12.679], [6.653, 8.48, 18.344], [0.512, 1.484, 22.249], [7.202, 1.487, 23.78], [0.298, 5.04, 19.889], [7.431, 10.171, 14.371], [9.348, 10.177, 19.611], [8.137, 0.548, 15.924], [1.947, 8.486, 23.781], [8.165, 8.51, 19.767], [6.871, 6.738, 21.971], [1.624, 10.235, 21.964], [1.528, 1.401, 18.587], [0.2, 10.3, 18.126], [1.617, 8.272, 16.288], [9.64, 4.99, 23.726], [9.369, 3.202, 19.607], [9.642, 8.486, 23.721], [8.348, 6.736, 23.354], [4.342, 3.243, 21.775], [9.594, 6.739, 21.765], [7.2, 4.988, 23.784], [3.092, 3.234, 23.36], [8.348, 10.236, 23.351], [5.759, 1.487, 22.259], [9.598, 10.238, 21.765], [3.094, 10.234, 23.357], [0.214, 8.46, 20.061], [1.642, 4.703, 18.308], [2.938, 8.439, 19.811], [4.063, 6.736, 19.587], [3.094, 6.734, 23.36], [5.76, 8.488, 22.259], [1.488, 8.551, 18.286], [10.24, 7.149, 17.849], [8.281, 4.907, 20.028], [8.957, 6.835, 16.291], [1.942, 7.04, 11.163], [8.224, 0.442, 11.996], [3.963, 3.06, 19.744], [2.246, 6.707, 15.757], [6.163, 4.978, 16.952], [9.039, 4.986, 15.697], [5.659, 5.341, 20.103], [10.239, 7.383, 9.978], [5.735, 6.446, 15.919], [6.755, 2.933, 13.867], [9.18, 2.162, 15.612], [1.949, 6.698, 13.956], [7.342, 3.627, 15.757], [2.772, 2.999, 18.126], [3.069, 6.925, 12.548], [6.799, 4.856, 18.765], [0.145, 3.569, 15.021], [5.478, 8.454, 20.114], [4.049, 6.813, 15.501], [6.635, 1.634, 16.472], [6.141, 4.206, 12.899], [4.292, 5.584, 12.186], [4.006, 8.395, 12.166]]}, "structure_after_r2SCAN": {"cell_angstrom": [10.5, 10.5, 29.0], "elements": "O Si O O Si Si O O O O O Si O Si O Si O O Si O O O O Si Si O Si O Si O Si O O O Si Si O O Si O O O Si O Si O Si Si Si O O O Si Si O O O Si O O O O O O O Si O O O O O O O O O Hf Hf O O O O O O O O Hf O O O O O O O Hf O O O O O O Hf Hf O O O O Hf O Hf Hf O O O Hf Hf O O O O Hf O O O Hf O Hf O O O Hf Hf Hf O Hf O Hf O Hf Hf Hf Hf O O Hf O O Ti Ti O O O O Ti O O O Yb O Ti Ti Yb O O O Ti O O", "tags": "10000011001001100010110110111100101010111001000100110000111000100000101021221112222212211222121221111221111112211112122111212222222222111122111111111111111111111111111", "positions_angstrom": [[8.285, 9.839, 9.631], [5.124, 1.172, 6.238], [5.323, 3.706, 8.576], [8.865, 1.651, 5.941], [7.66, 2.62, 6.46], [10.136, 1.412, 6.911], [1.19, 1.774, 13.463], [3.957, 10.465, 10.557], [8.237, 4.099, 6.208], [4.528, 6.225, 8.582], [0.181, 8.439, 12.332], [8.641, 9.618, 8.068], [7.549, 8.554, 5.216], [7.492, 9.603, 12.672], [5.171, 6.518, 17.71], [0.167, 6.698, 8.602], [8.772, 8.165, 7.366], [3.753, 8.69, 9.043], [2.851, 9.955, 9.44], [9.89, 0.076, 7.79], [9.936, 4.299, 10.147], [8.099, 8.127, 12.38], [0.75, 8.021, 7.806], [9.486, 7.485, 12.923], [0.867, 8.149, 10.894], [2.434, 0.303, 8.102], [4.908, 9.196, 11.112], [9.524, 7.387, 14.547], [3.688, 4.087, 11.442], [3.25, 4.267, 9.897], [5.025, 7.752, 8.627], [9.002, 6.321, 5.398], [6.492, 1.44, 10.119], [10.246, 2.674, 7.94], [1.112, 2.656, 12.148], [6.013, 2.256, 8.773], [7.771, 4.314, 11.671], [3.163, 4.462, 7.179], [10.223, 2.773, 9.6], [0.97, 2.246, 10.56], [6.016, 9.792, 12.099], [3.552, 1.296, 5.858], [1.809, 5.321, 6.877], [5.55, 9.617, 18.003], [9.44, 5.14, 6.426], [1.423, 5.681, 8.43], [2.34, 0.419, 6.492], [9.35, 4.583, 11.653], [8.935, 7.883, 5.758], [7.305, 10.165, 7.344], [1.494, 9.481, 10.218], [4.936, 3.129, 11.734], [4.047, 4.688, 8.571], [1.264, 8.144, 6.257], [5.156, 1.198, 7.876], [0.493, 4.634, 6.156], [5.792, 8.228, 10.021], [7.957, 0.741, 10.435], [9.03, 1.86, 10.1], [9.471, 5.82, 7.904], [0.996, 1.225, 6.086], [10.416, 8.448, 5.353], [6.369, 5.003, 14.243], [2.024, 6.709, 6.01], [6.22, 2.295, 5.748], [6.49, 9.203, 6.295], [7.465, 2.416, 8.064], [5.609, 8.139, 7.151], [9.659, 6.016, 12.283], [2.268, 9.375, 5.97], [2.341, 3.711, 12.226], [5.518, 10.246, 5.561], [4.384, 4.367, 23.462], [8.063, 9.526, 17.62], [6.869, 9.616, 21.695], [8.344, 2.616, 23.082], [9.311, 6.126, 19.417], [0.237, 0.862, 19.876], [0.267, 2.493, 17.837], [1.619, 2.613, 21.696], [4.386, 7.865, 23.459], [6.866, 2.617, 21.699], [9.591, 2.624, 21.494], [4.387, 0.866, 23.459], [2.698, 9.683, 17.916], [5.754, 4.367, 21.989], [4.344, 9.618, 21.502], [7.921, 2.725, 17.913], [5.472, 2.614, 18.385], [1.619, 6.113, 21.698], [1.944, 0.861, 23.509], [9.639, 0.868, 23.448], [8.244, 0.814, 19.528], [0.505, 4.363, 21.981], [2.45, 6.009, 17.938], [7.198, 7.867, 23.51], [1.943, 4.36, 23.511], [3.166, 4.181, 19.541], [5.404, 0.765, 19.928], [2.937, 0.845, 19.806], [6.644, 0.904, 18.297], [0.508, 7.862, 21.979], [4.34, 6.118, 21.504], [7.07, 7.235, 16.048], [7.82, 5.9, 18.005], [1.493, 4.433, 16.038], [4.1, 9.558, 19.427], [10.234, 3.548, 12.611], [6.661, 7.881, 18.138], [0.509, 0.862, 21.978], [7.199, 0.865, 23.509], [0.304, 4.432, 19.641], [7.611, 9.739, 14.26], [9.358, 9.561, 19.368], [8.393, -0.055, 15.821], [1.944, 7.864, 23.51], [8.174, 7.879, 19.542], [6.868, 6.116, 21.7], [1.621, 9.613, 21.693], [1.544, 0.802, 18.333], [0.182, 9.719, 17.849], [1.678, 7.745, 16.109], [9.637, 4.368, 23.455], [9.391, 2.608, 19.359], [9.639, 7.864, 23.45], [8.345, 6.114, 23.083], [4.339, 2.621, 21.504], [9.592, 6.117, 21.494], [7.197, 4.366, 23.512], [3.089, 2.612, 23.088], [8.345, 9.614, 23.08], [5.756, 0.865, 21.988], [9.595, 9.616, 21.494], [3.091, 9.612, 23.086], [0.214, 7.859, 19.808], [1.678, 4.101, 18.086], [2.954, 7.84, 19.579], [4.057, 6.128, 19.35], [3.091, 6.112, 23.088], [5.757, 7.866, 21.987], [1.504, 7.955, 18.071], [10.241, 6.56, 17.604], [8.292, 4.302, 19.79], [8.935, 6.306, 16.082], [1.998, 6.988, 11.044], [8.277, 0.33, 11.966], [3.992, 2.435, 19.479], [2.261, 6.17, 15.527], [6.193, 4.356, 16.687], [9.086, 4.48, 15.452], [5.65, 4.714, 19.849], [10.238, 7.39, 9.978], [5.734, 5.902, 15.752], [6.949, 2.47, 13.605], [9.308, 1.619, 15.465], [1.86, 6.339, 13.779], [7.443, 3.01, 15.562], [2.795, 2.389, 17.873], [3.072, 6.829, 12.474], [6.809, 4.231, 18.513], [0.224, 3.054, 14.875], [5.474, 7.834, 19.862], [4.064, 6.273, 15.208], [6.834, 1.007, 16.265], [6.352, 3.84, 12.738], [4.238, 5.508, 12.044], [3.994, 8.347, 12.17]]}, "run_times": ["melt and quench of 2 cells with the learned potential PET-MAD, 64 runs (167 atoms): 2,597 to 5,814 s each on 4 vCPUs (AMD EPYC, Intel Xeon).", "r²SCAN relaxation in VASP, 128 runs (167 atoms): 1,083 to 16,173 s each on 16 vCPUs (AMD EPYC, Intel Xeon).", "HSE06 single point in VASP, 4 runs (167 atoms): 1,856 to 2,210 s each on 16 vCPUs (AMD EPYC, Intel Xeon)."]}